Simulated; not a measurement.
{"title": "COF₂ breaking the last Si–O back bond of (*O)SiF₃, on α-quartz SiO₂(0001) with 9.7 geminal silanols per nm² (after 1 HF)", "sort": "cleavage of the last back bond", "process": "chemical etching, by neutral molecules or atoms in a vacuum, with no ions, light or solvent", "equation": "(*O)SiF₃ + COF₂(g) → *OCOF + SiF₄(g)", "notation": "A star marks an atom that is bound to the rest of the solid, a dot a dangling bond, and (g) one molecule or atom in the gas.", "surface": "α-quartz SiO₂(0001) with 9.7 geminal silanols per nm². On the reacting Si atom, F and F took the place of OH and OH. The surface had already been through (*O)₂SiF₂ + HF(g) → (*O)SiF₃ + *OH. Each earlier step gave the lowest such product that a search found, whatever its barrier.", "molecules": ["COF₂, carbonyl fluoride"], "series": [{"series": "A molecule breaks one of a surface atom's bonds (the proton's relay: none; the surface: α-quartz SiO₂(0001) with 9.7 geminal silanols per nm²; the site: 1; the bond: to *O (a back bond); the atom's end groups: F₃; the atom's bonds to the solid: 1; the earlier steps: 1 × HF)", "what_changes": "the etchant", "here": "COF₂"}, {"series": "A molecule breaks one of a surface atom's bonds (the etchant: COF₂; the proton's relay: none; the atom's end groups: F₃; the atom's bonds to the solid: 1; the earlier steps: 1 × HF; the kind of bond: one to the solid)", "what_changes": "the surface and its site", "here": "α-quartz SiO₂(0001) with 9.7 geminal silanols per nm²; site 1; (*O)SiF₃; bond to *O (a back bond)"}, {"series": "A molecule breaks one of a surface atom's bonds (the etchant: COF₂; the proton's relay: none; the surface: α-quartz SiO₂(0001) with 9.7 geminal silanols per nm²; the site: 1; the atom's end groups at first: F₂; the kind of bond: one to the solid; the earlier steps' gas: HF)", "what_changes": "the number of earlier steps on that atom", "here": "1, (*O)SiF₃, bond to *O (a back bond)"}], "method": {"slab": "The slab was cut from the bulk crystal, with five planes of Si. Its lowest layers are held at the bulk's places, and their cut bonds are capped with OH. Its top was annealed with the learned potential PET-MAD-S 1.6, and r²SCAN+rVV10 then chose among several forms. For this record DFT relaxed all but the 56 held atoms of the slab's 147 (Si₃₅H₂₇O₈₂F₃), in a periodic cell of 12.88 by 12.88 Å at 120° (1.44 nm²) that is 25 Å high. The cell's sides and the held atoms' places were set beforehand, with our DFT code, another plane-wave PAW code.", "dft": "Plane-wave PAW DFT in VASP 6.6.1, with a cutoff of 500 eV, the Γ point alone, Gaussian smearing of 0.01 eV and a dipole correction. Each gas is one molecule in a box, at the same cutoff. The PAW datasets are VASP's C_GW_new, F_GW_new, H_GW, O_GW_new and Si, whose projectors are applied in real space on slabs. Structures were converged on r²SCAN+rVV10's own forces, to 0.03 eV/Å unless a doubt says otherwise, by our optimiser, in which a learned potential only chooses the next point. Each energy is then a single point from a fresh start, with its total moment held at a whole number. Where a closed shell on a slab had orbitals that polarise easily, or a narrow gap, a start with opposed moments was tried too, and a triplet if that won, if the gap was narrow or, in r²SCAN+rVV10, if one atom had filled and empty levels close together. A molecule with a small gap was tried at other total moments. Other methods began from r²SCAN+rVV10's moments, and on a slab kept an open shell's total. The lowest state is given, and that search can miss a lower one. The values in HSE06-D3(BJ), rev-vdW-DF2 and RPBE are such single points on r²SCAN+rVV10's structures, and not those methods' own minima or saddles. RPBE has no dispersion term, so can put a state that dispersion binds, as it does a large adsorbed molecule, far too high. Short launches in RPBE start each run, seed its spins, and print the charges of r²SCAN+rVV10's orbitals, which they then hold still. Their energies and forces, of which VASP can warn, aren't used. HSE06's exact exchange is on VASP's coarser grid (PRECFOCK = Fast), which by an estimate puts about 1% of such cases off by 0.02 to 0.05 eV, or over 10% of a small value.", "search": "Paths were searched with the potential PET-MAD (PET-MAD-S 1.6, learned from r²SCAN without spin), with D3(BJ) added. From 1 choice of reacting atoms it relaxed 163 poses with the bonds half made, tried to climb from 13 of them to saddles, and drove the bonds from 16 other starts, and found 15 paths, repeats included. One of the lowest paths was then tried in DFT. Each saddle has a negative curvature in DFT, and was followed down on both sides. A lower path, or another reaction altogether, may exist. Any barrier between the gas and the path's start wasn't searched for in DFT. Beside those counts, a second search from 27 new starts, with another learned potential, offered DFT no further path. The lowest product was also sought by a second search, from new starts.", "clusters": "A value “on a cluster” is the slab's in HSE06-D3(BJ), plus the named method's less HSE06-D3(BJ)'s on CH7F5O3Si3, which is cut from each structure around the reacting atoms, with H on its 6 cut bonds. A gas is its own cluster. Those runs are PySCF's, all-electron and scalar-relativistic (X2C), with density fitting and no counterpoise correction. The functionals are in x2c-TZVPPall with added diffuse functions, and the VV10 and rVV10 terms are evaluated on densities that were converged without them. Whatever the cluster leaves out, such as most of a molecule's binding by dispersion, stays the hybrid's. As a test of the cut, the change from r²SCAN+rVV10 to HSE06-D3(BJ) in the barrier differs by 0.11 eV between cluster and slab, or 4% of that value. In six steps of deposition, ωB97M-V's values on a cluster lay a mean 0.07 eV (6%) from its values on the whole slab in our DFT code, mostly binding more, and 0.19 eV (25%) for one adsorption.", "zero_point_terms": "They are harmonic, from the vibrations of 10 atoms at and around the reacting bonds, with all the others held. DFT's are from central differences of 0.03 Å, which soften the turning of an X–H, so that a free H₂'s or HF's reads up to about 200i cm⁻¹. "}, "known_errors": ["Where 17 saddles from the same search were set against experiments, mostly for small molecules on silicon and metals, r²SCAN+rVV10's energy from the gas was off by 0.38 eV on average (70% of their mean size), and too low in 16. Against seven measured activation energies of eliminations from silanes, halodisilanes and germanes in the gas, r²SCAN+rVV10 with zero-point terms was off by 0.18 eV on average (8%), and missed our mark on the changes between like reactions (0.28 eV off, or about 100% of their mean size). On those molecules ωB97M-V (7%) and CCSD(T) (5%) met our marks. The highest step of one atom's removal didn't predict the measured activation energies of eight whole etches of Si and SiO₂, and missed our mark. Three of those, all by halogens or their atoms, had a stage for which no path to a stable product was found, and the other five were off by 0.8 eV on average (about 80%). These checks, and any counts of repeated searches, are from calculations in our DFT code, another code. The quickest 26 of 28 steps that were searched afresh in both codes had the same sort of outcome, though in one a search found only a part of the path. Their r²SCAN+rVV10 barriers and other energies differed by a mean 0.018 eV (under 2%), and by at most 0.05 eV but for two reaction energies (0.13 and 0.28 eV), whose searches probably found different products. The other 2 weren't compared.", "In a random 44 steps with a whole barrier, a harder search from another seed moved that by a mean 0.04 eV (3%), and lowered no highest saddle by over 0.05 eV, but in two it found only a barrier 0.3 or 0.5 eV (5 or 48%) higher. Of eight with a partial or stray path, it lowered one by 1.05 eV (75% of those barriers' mean). Of 11 with no barrier, it gave a saddle in one. ", "Energies are electronic ones, extrapolated to no smearing, with no zero-point, thermal or entropy terms and no spin–orbit coupling. They hold for this slab and coverage, and the slab's size wasn't varied for this case.", "A surface that earlier steps prepared may not be in its lowest form. "], "doubts": ["Some of these results are doubtful; see the notes after them."], "reacting_bonds": {"mechanism_searched": "The reacting Si atom gains F, and the O atom from which it parts gains COF.", "site_and_mechanism": "directly", "bonds_to_form": ["Si85–F150", "O78–C148"], "bonds_to_break": ["F150–C148", "Si85–O78"]}, "outcome": "One saddle was found on the path.", "values": [{"quantity": "barrier", "definition": "The energy of the saddle less that of the path's start.", "eV": {"r²SCAN+rVV10": 2.68, "HSE06-D3(BJ)": 3.04, "rev-vdW-DF2": 2.76, "RPBE": 3.82, "ωB97M-V on a cluster": 2.97}, "agreement": "The slab's 3 methods with dispersion span 0.36 eV, or 13% of r²SCAN+rVV10's value.", "zero_point_term_to_add_eV": {"r²SCAN+rVV10": 0.0}}, {"quantity": "saddle's energy from the gas", "definition": "The energy of the saddle less that of the reactants apart. It's negative where the saddle lies below the gas's level.", "eV": {"r²SCAN+rVV10": 2.37, "HSE06-D3(BJ)": 2.83, "rev-vdW-DF2": 2.55, "RPBE": 4.03, "ωB97M-V on a cluster": 2.73}, "agreement": "The slab's 3 methods with dispersion agree on the sign, and span 0.46 eV, or 19% of r²SCAN+rVV10's value. RPBE, without dispersion, has the same sign as r²SCAN+rVV10.", "zero_point_term_to_add_eV": {"r²SCAN+rVV10": 0.03}}, {"quantity": "reverse barrier", "definition": "The energy of the saddle less that of the path's end.", "eV": {"r²SCAN+rVV10": 2.61, "HSE06-D3(BJ)": 2.84, "rev-vdW-DF2": 2.61, "RPBE": 3.47, "ωB97M-V on a cluster": 2.75}, "agreement": "The slab's 3 methods with dispersion span 0.23 eV, or 9% of r²SCAN+rVV10's value.", "zero_point_term_to_add_eV": {"r²SCAN+rVV10": -0.02}}, {"quantity": "largest rise", "definition": "Each method's own largest rise from one state to a later one, between the reactants and the products, among the states that it calculated. In r²SCAN+rVV10 it's from the path's start to the saddle.", "eV": {"r²SCAN+rVV10": 2.68, "HSE06-D3(BJ)": 3.04, "rev-vdW-DF2": 2.76, "RPBE": 4.03, "ωB97M-V on a cluster": 2.97}, "agreement": "The slab's 3 methods with dispersion span 0.36 eV, or 13% of r²SCAN+rVV10's value.", "zero_point_term_to_add_eV": {"r²SCAN+rVV10": 0.0}}, {"quantity": "adsorption energy", "definition": "The energy of the path's start less that of the reactants apart. It's negative where the gas binds, before it reacts. Only places near the reacting sites were searched.", "eV": {"r²SCAN+rVV10": -0.31, "HSE06-D3(BJ)": -0.21, "rev-vdW-DF2": -0.21, "RPBE": 0.21, "ωB97M-V on a cluster": -0.24}, "agreement": "The slab's 3 methods with dispersion agree on the sign, and span 0.10 eV, or 32% of r²SCAN+rVV10's value. RPBE, without dispersion, has the opposite sign to r²SCAN+rVV10.", "zero_point_term_to_add_eV": {"r²SCAN+rVV10": 0.03}}, {"quantity": "reaction energy", "definition": "The energy of the products apart less that of the reactants apart. It's negative where the step releases energy. The surface after was relaxed from this path's end, and may not be in its lowest form.", "eV": {"r²SCAN+rVV10": -0.3, "HSE06-D3(BJ)": -0.29, "rev-vdW-DF2": -0.37, "RPBE": -0.66, "ωB97M-V on a cluster": -0.27}, "agreement": "The slab's 3 methods with dispersion agree on the sign, and span 0.08 eV, or 27% of r²SCAN+rVV10's value. RPBE, without dispersion, has the same sign as r²SCAN+rVV10.", "zero_point_term_to_add_eV": {"r²SCAN+rVV10": 0.01}}, {"quantity": "reaction energy before anything leaves", "definition": "The energy of the path's end less that of the reactants apart.", "eV": {"r²SCAN+rVV10": -0.24, "HSE06-D3(BJ)": -0.01, "rev-vdW-DF2": -0.06, "RPBE": 0.56, "ωB97M-V on a cluster": -0.03}, "agreement": "The slab's 3 methods with dispersion agree on the sign, and span 0.23 eV, or 96% of r²SCAN+rVV10's value. RPBE, without dispersion, has the opposite sign to r²SCAN+rVV10.", "zero_point_term_to_add_eV": {"r²SCAN+rVV10": 0.05}}, {"quantity": "desorption energy of what leaves", "definition": "The energy of the products apart less that of the path's end. It includes the surface's relaxation afterwards, and no barrier to it was searched for.", "eV": {"r²SCAN+rVV10": -0.07, "HSE06-D3(BJ)": -0.28, "rev-vdW-DF2": -0.31, "RPBE": -1.22, "ωB97M-V on a cluster": -0.25}, "agreement": "The slab's 3 methods with dispersion agree on the sign, and span 0.24 eV. RPBE, without dispersion, has the same sign as r²SCAN+rVV10.", "zero_point_term_to_add_eV": {"r²SCAN+rVV10": -0.04}}], "rate_constants": {"about": "log₁₀ of rates in s⁻¹ over one saddle at one site, by harmonic transition-state theory. Each takes its method's energies, and r²SCAN+rVV10's quantum vibrations of the atoms that the zero-point terms cover, with those under 50 cm⁻¹ raised to that. The spread is that of the methods with dispersion. It isn't the whole error, since tunnelling, other paths, anharmonic motion and the other atoms' entropy are left out. None is given where a barrier is too low for the theory, or from a molecule that the method binds by under 3kT. They haven't been checked against measurements, and aren't rates of growth or etching.", "tables": [{"of": "From the gas over the saddle. It's for a free site and an ideal gas at 1 Torr, and holds while adsorbed molecules mostly desorb again. None is given where they would mostly fill the site. ", "rates": [{"celsius": 25, "log10_per_second": {"r²SCAN+rVV10": -41.8, "HSE06-D3(BJ)": -49.5, "rev-vdW-DF2": -44.7, "RPBE": -69.7, "ωB97M-V on a cluster": -47.7}, "spread_in_decades": 7.7}, {"celsius": 250, "log10_per_second": {"r²SCAN+rVV10": -24.3, "HSE06-D3(BJ)": -28.7, "rev-vdW-DF2": -26.0, "RPBE": -40.2, "ωB97M-V on a cluster": -27.7}, "spread_in_decades": 4.4}, {"celsius": 600, "log10_per_second": {"r²SCAN+rVV10": -14.8, "HSE06-D3(BJ)": -17.4, "rev-vdW-DF2": -15.8, "RPBE": -24.3, "ωB97M-V on a cluster": -16.8}, "spread_in_decades": 2.6}]}, {"of": "From the path's start over the saddle. The molecule can desorb instead, so this doesn't rank gases by how readily they react.", "rates": [{"celsius": 25, "log10_per_second": {"r²SCAN+rVV10": -35.0, "HSE06-D3(BJ)": -41.0, "rev-vdW-DF2": -36.3, "RPBE": null, "ωB97M-V on a cluster": -39.8}, "spread_in_decades": 6.0}, {"celsius": 250, "log10_per_second": {"r²SCAN+rVV10": -15.7, "HSE06-D3(BJ)": -19.2, "rev-vdW-DF2": -16.5, "RPBE": null, "ωB97M-V on a cluster": -18.5}, "spread_in_decades": 3.5}, {"celsius": 600, "log10_per_second": {"r²SCAN+rVV10": -5.5, "HSE06-D3(BJ)": null, "rev-vdW-DF2": null, "RPBE": null, "ωB97M-V on a cluster": null}}]}]}, "notes": ["A separate search over sites and conformers found no product of this equation alone that lies more than 0.05 eV below this path's."], "states": {"about": "All of these are r²SCAN+rVV10's, unless a key names another method. An atom's number is its place in the cell, and a bonded neighbour is any atom within about 1.3 times the sum of the covalent radii, which at a saddle can be a mere contact. Energies count from the surface before the step, with any arriving gas far away. An imaginary wavenumber is from DFT's curvature along a direction that the optimiser's model gave, so its size is roughly a lower limit. Stiff vibrations are the harmonic ones above 1300 cm⁻¹, of the atoms around the reacting bonds alone. A slab's gap and edges are those of the whole thin slab at its k-points, surface states and underside included, so they aren't the material's own. Where a molecule has no bound empty level, its LUMO is a state of its box. The dipole is the whole cell's, and is positive where its positive end is on top. Bader's charges are from VASP's smooth valence density, in basins that critic2 found, and in tests lay up to 0.23 e from those of our DFT code (about 6% of Si's, and 10% of H's). ", "in_order": [{"state": "the surface before the step", "is": "a minimum", "lengths_Å": {"Si85–O78": 1.58}, "bonded_neighbours_Å": {"O78": "Si85 1.58, Si66 1.62", "Si85": "F145 1.57, F146 1.58, F144 1.60, O78 1.58"}, "bader_charges_e": {"O78": -1.63, "Si85": 3.29}, "gap_eV": {"r²SCAN+rVV10": 6.26, "HSE06-D3(BJ)": 7.45}, "band_edges_from_the_vacuum_eV": {"r²SCAN+rVV10": {"highest_filled": -8.18, "lowest_empty": -1.92}, "HSE06-D3(BJ)": {"highest_filled": -9.12, "lowest_empty": -1.66}}, "dipole_e_Å": -0.07, "angles_deg": {"Si85–O78–Si66": 161}}, {"state": "the arriving gas", "is": "a molecule of COF₂", "lengths_Å": {"F150–C148": 1.32}, "stiff_vibrations_per_cm": [1967], "bonded_neighbours_Å": {"C148": "O149 1.17, F150 1.32, F151 1.32", "F150": "C148 1.32"}, "bader_charges_e": {"C148": 2.46, "F150": -0.65}, "homo_lumo_gap_eV": {"r²SCAN+rVV10": 7.49, "HSE06-D3(BJ)": 9.05}}, {"state": "the path's start", "is": "a minimum", "energy_eV": -0.31, "lengths_Å": {"Si85–F150": 4.06, "O78–C148": 4.18, "F150–C148": 1.31, "Si85–O78": 1.59}, "stiff_vibrations_per_cm": [1925], "bonded_neighbours_Å": {"O78": "Si85 1.59, Si66 1.61", "Si85": "F145 1.58, F146 1.59, F144 1.64, O78 1.59, O77 2.15", "C148": "O149 1.18, F150 1.31, F151 1.31", "F150": "C148 1.31"}, "bader_charges_e": {"O78": -1.62, "Si85": 3.29, "C148": 2.48, "F150": -0.64, "sum over the atoms from the gas": 0.0}, "gap_eV": {"r²SCAN+rVV10": 6.13, "HSE06-D3(BJ)": 7.46}, "dipole_e_Å": 0.1}, {"state": "the saddle", "is": "a saddle", "energy_eV": 2.37, "lengths_Å": {"Si85–F150": 2.07, "O78–C148": 1.74, "F150–C148": 1.45, "Si85–O78": 1.82}, "angles_deg": {"C148–F150–Si85": 97, "O78–Si85–F150": 71, "F150–C148–O78": 90, "Si85–O78–C148": 97}, "imaginary_wavenumber_per_cm": 260, "stiff_vibrations_per_cm": [1809], "bonded_neighbours_Å": {"O78": "Si66 1.70, Si85 1.82, C148 1.74", "Si85": "F145 1.58, F146 1.60, F144 1.63, F150 2.07, O78 1.82, O77 1.91", "C148": "O149 1.19, O78 1.74, F151 1.32, F150 1.45", "F150": "C148 1.45, Si85 2.07"}, "bader_charges_e": {"O78": -1.41, "Si85": 3.29, "C148": 2.31, "F150": -0.66}, "gap_eV": {"r²SCAN+rVV10": 6.09, "HSE06-D3(BJ)": 7.3}, "dipole_e_Å": -0.37, "other_bonds_since_the_reactants": "O77–Si85 formed"}, {"state": "the path's end", "is": "a minimum", "energy_eV": -0.24, "lengths_Å": {"Si85–F150": 1.57, "O78–C148": 1.29, "F150–C148": 3.07, "Si85–O78": 4.12}, "stiff_vibrations_per_cm": [1345, 1808], "bonded_neighbours_Å": {"O78": "C148 1.29, Si66 1.70", "Si85": "F146 1.56, F145 1.56, F144 1.56, F150 1.57", "C148": "O149 1.20, O78 1.29, F151 1.33", "F150": "Si85 1.57"}, "bader_charges_e": {"O78": -1.37, "Si85": 3.29, "C148": 2.42, "F150": -0.83}, "gap_eV": {"r²SCAN+rVV10": 6.0, "HSE06-D3(BJ)": 7.42}, "dipole_e_Å": -0.07}, {"state": "the surface after the step", "is": "a minimum", "lengths_Å": {"O78–C148": 1.3}, "stiff_vibrations_per_cm": [1325, 1821], "bonded_neighbours_Å": {"O78": "C148 1.30, Si66 1.67", "C148": "O149 1.20, O78 1.30, F151 1.33"}, "bader_charges_e": {"O78": -1.4, "C148": 2.43}, "gap_eV": {"r²SCAN+rVV10": 6.23, "HSE06-D3(BJ)": 7.43}, "band_edges_from_the_vacuum_eV": {"r²SCAN+rVV10": {"highest_filled": -8.17, "lowest_empty": -1.94}, "HSE06-D3(BJ)": {"highest_filled": -9.1, "lowest_empty": -1.68}}, "dipole_e_Å": -0.09}, {"state": "the leaving gas", "is": "a molecule of SiF₄", "lengths_Å": {"Si85–F150": 1.56}, "bonded_neighbours_Å": {"Si85": "F146 1.56, F145 1.56, F144 1.56, F150 1.56", "F150": "Si85 1.56"}, "bader_charges_e": {"Si85": 3.3, "F150": -0.82}, "homo_lumo_gap_eV": {"r²SCAN+rVV10": 10.5, "HSE06-D3(BJ)": 11.51}}]}, "structures": {"about": "Positions in Å of the reacting groups and the atoms that hold them, with the vacuum along +z. The minima and saddles are r²SCAN+rVV10's. The slab is periodic in its plane, so two bonded atoms may be printed a cell apart.", "the path's start": "Si66 4.14 0.94 12.50; O77 1.25 -0.81 13.15; O78 3.72 -0.09 13.67; Si85 2.79 -0.92 14.65; F144 3.82 -1.12 15.91; F145 2.62 -2.46 14.34; F146 1.68 -0.15 15.48; C148 4.17 0.71 17.75; O149 3.77 1.63 17.13; F150 3.46 -0.03 18.55; F151 5.41 0.28 17.76", "the saddle": "Si66 4.17 0.85 12.58; O77 1.14 -0.84 13.43; O78 3.52 0.02 13.92; Si85 2.51 -1.29 14.68; F144 3.70 -1.54 15.76; F145 2.84 -2.52 13.72; F146 1.35 -1.77 15.66; C148 3.28 1.23 15.15; O149 3.09 2.31 14.69; F150 2.13 0.49 15.65; F151 4.26 0.95 16.00", "the path's end": "Si66 4.20 1.00 12.44; O77 1.25 -0.78 13.07; O78 3.98 -0.18 13.65; Si85 1.90 -2.49 16.35; F144 3.05 -2.85 17.36; F145 2.40 -2.69 14.88; F146 0.63 -3.33 16.69; C148 3.91 0.08 14.90; O149 3.72 1.14 15.46; F150 1.53 -0.98 16.52; F151 4.11 -1.01 15.64"}, "notes_on_the_results": {"doubts": ["The products apart lie below the path's end, so the surface or the molecule has rearranged, and the desorption energy is no plain binding energy."]}, "run_times": ["search for the lowest product with the learned potential PET-MAD and D3(BJ), 2 runs (147 to 151 atoms): 750 to 991 s each on 16 vCPUs (AMD EPYC).", "relaxations with the learned potential PET-MAD and D3(BJ) (147 atoms): 961 s on 8 vCPUs (AMD EPYC).", "search for the step's paths with the learned potential PET-MAD and D3(BJ) (151 atoms): 6,303 s on 16 vCPUs (AMD EPYC).", "starts for a second search with the learned potential PET-MAD and D3(BJ) (151 atoms): 451 s on 8 vCPUs (Intel Xeon).", "searches for saddles and their ends with a learned potential, and not DFT (151 atoms): 103 s on one shared H100.", "first guesses at the step's saddles with the learned potential PET-MAD and D3(BJ) (151 atoms): 774 s on 16 vCPUs (AMD EPYC).", "relaxations with a learned potential, and not DFT (146 atoms): 29 s on one shared H100.", "checks of the proposed structures with the learned potential PET-MAD and D3(BJ) (151 atoms): 59 s on 8 vCPUs (AMD EPYC).", "single points of a molecule or a capped cluster in HSE06-D3(BJ), ωB97M-V, r²SCAN+rVV10, in a triple-zeta basis, in PySCF, 4 runs (4 to 15 atoms): 21 to 128 s each on 8 vCPUs (AMD EPYC, Intel Xeon).", "single points of a molecule or a capped cluster in HSE06-D3(BJ), ωB97M-V, r²SCAN+rVV10, in a triple-zeta basis, in PySCF, 3 runs (19 atoms): 133 to 239 s each on 16 vCPUs (AMD EPYC)."]}